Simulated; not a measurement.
{"formula": "Li2SiO3", "space_group": "Cmc2_1", "property": "a U for most anions' p and metals' d shells, and the gap", "method": {"name": "ACBN0, starting from the crystal as relaxed in r²SCAN", "program": "Octopus 16.4; Quantum ESPRESSO 7.5", "run_in": "PBEsol+U by ACBN0", "as_run": ["Octopus calculated a U, less its J, for each shell below, from its own orbitals and occupations by ACBN0, self-consistently in PBEsol, without spin or spin–orbit coupling and with no atom moved."], "by_quantity": ["band gap: PBEsol with ACBN0's U's"], "in_general": "ACBN0 gives most anions' p shells and most metals' filled or filling d shells a U, from their Hartree–Fock energy, self-consistently in PBEsol without spin–orbit coupling. Its orbitals aren't orthogonalised, which can change gaps by 1 eV. A magnet starts from its ground state's order, and its orbitals' states aren't searched. On 67 crystals, four magnetic, our tests missed measured gaps by 0.5 eV on average, and by up to 2.4. Octopus calculates the U's and the bands, and Quantum ESPRESSO checks the gap with the same U's. Our own scripts read the gaps from them."}, "notes": ["Octopus calculated a U, less its J, for each shell below, from its own orbitals and occupations by ACBN0, self-consistently in PBEsol, without spin or spin–orbit coupling and with no atom moved.", "The band edges were sought on the k-mesh, and at the ground state's own edges and nearest valleys."], "structure": {"cell": {"a": 9.354, "b": 5.364, "c": 4.665}, "sites": [["Li", "8b", 0.1741, 0.1562, 0], ["Si", "4a", 0, 0.3282, 0.4959], ["O", "4a", 0, 0.3844, 0.8503], ["O", "8b", 0.1452, 0.1902, 0.4127]], "relaxed_in": "r²SCAN", "starting_structure": "a measured one from the Crystallography Open Database"}, "values": {"band_gap_by_ACBN0_in_eV": 8.47, "mean_U_of_the_most_electronegative_anion's_p_shell_by_ACBN0_in_eV": 9.2}, "notes_on_the_results": {"notes": ["Hubbard U: O1 2p 9.32 and O2 2p 9.20 eV. No other shell gets one. A state counts towards a U by its share on that shell, so the U is smaller, often by half, where the shell's band mixes with another.", "Band gap: those U's give 8.47 eV (Quantum ESPRESSO, which checks it, gives 8.52 eV). It is indirect, and the least direct one is 8.93 eV. In plain PBEsol, on the same structure, the gap is 5.27 eV."]}, "run_times": {"this_calculation": ["Octopus, PBEsol ACBN0 self-consistent DFT+U ground state with a second run without U (12 atoms, 4×4×4 k-mesh, 28×32×32 real-space grid): 4.8 min on 16 vCPUs (AMD EPYC)."]}}